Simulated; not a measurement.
{"formula": "CuScO2", "space_group": "R-3m", "property": "barrier to an ion's migration", "of": {"ion": "Cu", "charge": 1, "mechanism": "interstitial", "path": "the easiest"}, "method": {"name": "HSE06 in a supercell, on paths from nudged elastic bands in the learned potential PET-MAD", "program": "The DFT code, with UPET 0.3.1 and ASE 3.30 for the paths", "known_error": "In our tests on 21 barriers of charged defects in insulators, nearly all of them vacancies, HSE06 missed the measured one by 0.16 eV on average and was too low in 17, where r²SCAN missed by 0.13 eV."}, "notes": ["The barrier is the least energy, above the lowest form of one isolated interstitial, at which the hops that were found join into an endless path. The energy to make the interstitial, its binding to other defects, and zero-point motion are left out.", "The supercell has 64 atoms and repeats every 9.3 Å, with the crystal's lattice held. The interstitial is made by adding Cu⁺, against a uniform background charge, so no polaron goes with it. The lattice is r²SCAN's, and HSE06's own could give another barrier. The potential has no notion of charge, so its own energies may be those of another charge.", "The potential's own figures, the hops' lengths and the size corrections come from structures that the learned potential PET-MAD relaxed and DFT didn't. The potential was trained on r²SCAN, and has no notion of charge.", "Each energy has its own size correction, for the strain between the defect and its periodic copies, which the potential finds in a cell of 256 atoms.", "HSE06 samples the supercell's whole zone with one special k-point.", "The search follows a limited number of forms and hops, and can miss a lower path.", "Fixed settings of the search for hops, unless a run says otherwise: BFGS relaxes the defect's forms to 0.015 eV/Å or for 150 steps, whichever comes first. Each hop is first relaxed halfway along, in up to 5 of the roomiest ways past the atoms in between. Only hops that may bear on a barrier, and a few more, get a band, by one of those ways. Another way gets one only if its middle lies below that band's top, so a lower way can be missed. A band starts with 5 to 9 images between its ends, and has springs of 1 eV/Å² and the improved tangent. FIRE moves it to 0.3 eV/Å or for 25 steps, and then, with its top image climbing and looser limits for the others, to 0.04 eV/Å or for 80 steps. A band that passes a resting place is split there. A top image that hasn't settled is then moved on its own, by BFGS. A hop is given up if its ends relax to other places, if over 0.12 eV/Å is left on its top image, or if an atom jumps over 2.2 Å between images. In a larger cell BFGS relaxes each form and saddle to 0.01 eV/Å or for 110 steps, with a saddle kept from moving along its band. Any band still running 120 minutes into the search is stopped, and so is any relaxation at 180 minutes.", "Fixed settings of DFT's correction of a hop: it takes up to 10 quasi-Newton steps, which start from the potential's force constants and move no atom over 0.2 Å. They end once the next is predicted to change the energy by under 0.02 eV, or 0.06 after the last that is allowed, and that change is added. A saddle whose first forces reach 0.15 eV/Å (rms) is also tested by a step off it, if any step is left. HSE06 takes its own such steps after the semilocal functional's, from that one's geometry and force constants wherever it has settled the cell.", "The remaining notes are on the crystal's structure and ground state.", "r²SCAN binds monovalent Cu in oxides too weakly against divalent Cu and the metal, by about 0.1 eV for each Cu atom in our test against measurement. So it makes Cu₂O unstable against CuO and Cu, though the real one is stable.", "r²SCAN puts Cu's and Ag's filled d levels too high, so such a compound's gap is typically 0.8 to 1.5 eV too narrow, and can close."], "values": {"barrier_eV": 0.26, "path_crosses_the_crystal": "in the ab plane", "hops_calculated_in_DFT": [{"between": "form A and form B", "atoms_move_by_Å": [1.19, 1.0], "saddle_above_the_lowest_form_eV": 0.26}, {"between": "form A and form B", "atoms_move_in_step": false, "atoms_move_by_Å": [2.64, 1.11], "saddle_above_the_lowest_form_eV": 0.35}], "energy_above_the_lowest_form_eV": {"form A": 0.0, "form B": 0.24}, "neighbours_of_the_ion_that_moves_farthest": {"at_the_limiting_saddle": "2 O at 1.98 to 2.07 Å and 3 Cu at 2.30 to 2.48 Å", "nearest_other_atom_there": "O at 2.98 Å", "nearest_O_there_had_they_not_moved": "2.03 to 2.14 Å", "nearest_O_when_it_is_on_its_lattice_site": "2 at 1.82 Å"}, "size_correction_in_the_barrier_eV": 0.0, "by_the_learned_potential_alone": {"barrier_eV": 0.29, "energies_along_the_limiting_hop_without_size_correction_eV": [0.0, 0.02, 0.07, 0.15, 0.24, 0.28, 0.28], "limiting_hop_bows_by_Å": 0.0}}, "structure": {"cell": {"a": 3.216, "c": 17.031}, "sites": [["Cu", "3a", 0, 0, 0], ["Sc", "3b", 0, 0, 0.5], ["O", "6c", 0, 0, 0.107]], "relaxed_in": "r²SCAN", "starting_structure": "a measured one from the Crystallography Open Database"}, "ground_state": {"method": "r²SCAN", "program": "dft", "energy_above_hull_meV_per_atom": 12, "magnetic_order": "none"}, "notes_on_the_results": {"notes": ["As the potential relaxes it, without DFT, the interstitial can rest in several forms. Form A is at (0.67, 0.33, 0.04), with 3 O at 2.16 Å and 3 Sc at 2.89 Å. Form B, which is 0.28 eV higher, is a pair of Cu atoms 2.29 Å apart, in place of one on a site of Cu.", "For comparison, r²SCAN by the DFT code puts the limiting saddle 0.27 eV above the same form of the interstitial, with the same correction for the cell's size, where HSE06 has 0.26. r²SCAN's forces were already small for the interstitial and the saddle, which it left as the potential had relaxed them.", "On the interstitial as the potential had relaxed it, HSE06 found forces of 0.10 eV/Å (rms), and took 1 step, which moved atoms by up to 0.08 Å. On the saddle as the potential had relaxed it, HSE06 found forces of 0.10 eV/Å (rms), and took 1 step, which moved atoms by up to 0.03 Å.", "Of 40 candidate hops, the potential has a finished band for 14. With no correction for the cell's size, it has the limiting hop's top at 0.28 eV. The lowest hops that this calculation left to the potential are one from form B to form B, in which 3 atoms move, but not in step, by 1.69, 1.19 and 1.11 Å, with its top at 0.35 eV; one from form A to form A, of 2.33 Å, at 0.35 eV; one from form A to form A, in which 2 atoms move, but not in step, by 3.77 and 1.98 Å, at 0.35 eV. Those with no finished band include one from form A to form B, in which 2 atoms move, by 5.39 and 1.11 Å, whose roughly relaxed middle lies at 0.59 eV.", "In the supercell the potential has 0.28 eV for the saddle that limits its own easiest path, and on the same structures, with no atom moved, a second potential, PET-OMat, has 0.14 eV."]}, "run_times": {"this_property": ["HSE06 single point, 10 runs: from 6 s (4 atoms, 108 k-points) to 56 s (65 atoms, 1 k-point, charged cell) on 16 vCPUs (AMD EPYC), summing to 7.2 min.", "r²SCAN single point, 6 runs: from 4 s (4 atoms, 108 k-points) to 26 s (65 atoms, 1 k-point, charged cell) on 4 vCPUs (AMD EPYC), summing to 1.7 min.", "The learned potential PET-MAD, relaxations and nudged elastic bands for an interstitial's hops, then single points of the smaller cell in PET-OMat (65 atoms, at least 14 paths, minima and saddles relaxed again with 257 atoms): 2.1 h on 16 vCPUs (AMD EPYC).", "The learned potential PET-MAD, finite-difference Hessian to precondition DFT's steps, 4 runs (65 atoms): 39 to 52 s each on 4 vCPUs, summing to 3.0 min.", "Together these used 36 vCPU-hours."]}}